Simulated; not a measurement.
{"series": "Ions by the loss of H from SnHₙ(vinyl), in the gas", "what_changes": "the number of H ligands, n", "about": "These values are gathered from the members' own records, and the series may have further members that aren't given here. A pair of members is compared in the methods that have both. The methods disagree on it if two put it in opposite orders, each by more than any stated margin, and it's otherwise too close to tell if one is within that margin. Signs are counted likewise. A percentage is null where the mean size is within the margin. Agreement between methods doesn't show that they're right.", "quantities": [{"quantity": "the threshold at 0 K of dissociative attachment, with the electron on what is lost, in eV", "methods_and_checks": ["A threshold is the least energy that an electron has to bring for the parts at rest, with no barrier or resonance calculated, and a negative one means that the step gives out energy. Single points in PySCF, in a triple-zeta basis with diffuse functions (quadruple zeta for CCSD(T)), on ωB97X-D3(BJ) structures, with a shared spin–orbit shift and, unless the value is vertical, zero-point energy. A member may never have been made. Each ion has the lowest form that any start reached. Other isomers weren't searched for, and may lie lower. Thresholds of attachment aren't checked against measurements."], "members": [{"member": "e⁻ + SnH(vinyl) → Sn(vinyl) + H⁻", "ωB97M-V": 1.86, "PBE0-D3(BJ)": 1.93, "r²SCAN-D4": 1.87, "B2GP-PLYP-D3(BJ)": 2.02, "CCSD(T)": 1.9}, {"member": "e⁻ + SnH2(vinyl) → SnH(vinyl) + H⁻", "ωB97M-V": 1.17, "PBE0-D3(BJ)": 1.34, "r²SCAN-D4": 1.36, "B2GP-PLYP-D3(BJ)": 1.3, "CCSD(T)": 1.18}, {"member": "e⁻ + SnH3(vinyl) → SnH2(vinyl) + H⁻", "ωB97M-V": 2.42, "PBE0-D3(BJ)": 2.48, "r²SCAN-D4": 2.37, "B2GP-PLYP-D3(BJ)": 2.6, "CCSD(T)": 2.48}], "agreement": {"margin": 0.05, "all methods": {"on_each_member's_sign": {"agree": 3, "disagree": 0}, "on_each_pair's_order": {"agree": 3, "disagree": 0}}, "PBE0-D3(BJ) against ωB97M-V": {"on_each_member's_sign": {"agree": 3, "disagree": 0}, "on_each_pair's_order": {"agree": 3, "disagree": 0}, "mean_difference": 0.1, "mean_absolute_difference_as_percent_of_the_mean_size": 5.5, "mean_absolute_difference_in_changes_between_members_as_percent_of_their_mean_size": 8.8}, "r²SCAN-D4 against ωB97M-V": {"on_each_member's_sign": {"agree": 3, "disagree": 0}, "on_each_pair's_order": {"agree": 3, "disagree": 0}, "mean_difference": 0.05, "mean_absolute_difference_as_percent_of_the_mean_size": 4.6, "mean_absolute_difference_in_changes_between_members_as_percent_of_their_mean_size": 19.2}, "B2GP-PLYP-D3(BJ) against ωB97M-V": {"on_each_member's_sign": {"agree": 3, "disagree": 0}, "on_each_pair's_order": {"agree": 3, "disagree": 0}, "mean_difference": 0.157, "mean_absolute_difference_as_percent_of_the_mean_size": 8.6, "mean_absolute_difference_in_changes_between_members_as_percent_of_their_mean_size": 4.0}, "CCSD(T) against ωB97M-V": {"on_each_member's_sign": {"agree": 3, "disagree": 0}, "on_each_pair's_order": {"agree": 3, "disagree": 0}, "mean_difference": 0.0367, "mean_absolute_difference_as_percent_of_the_mean_size": 2.0, "mean_absolute_difference_in_changes_between_members_as_percent_of_their_mean_size": 4.0}}}, {"quantity": "the threshold at 0 K of dissociative ionisation, in eV", "methods_and_checks": ["A threshold is the least energy that an electron has to bring for the parts at rest, with no barrier or resonance calculated, and a negative one means that the step gives out energy. Single points in PySCF, in a triple-zeta basis with diffuse functions (quadruple zeta for CCSD(T)), on ωB97X-D3(BJ) structures, with a shared spin–orbit shift and, unless the value is vertical, zero-point energy. A member may never have been made. Each ion has the lowest form that any start reached. Other isomers weren't searched for, and may lie lower. The check that follows covers only the members that are marked as within it. On 16 measured thresholds of dissociative ionisation (of halomethanes, three hydrides and three carbonyls), ωB97M-V is off by a mean of 0.25 eV (2.1%), which passes the limit of 3% that was set beforehand, as do its trends."], "members": [{"member": "e⁻ + SnH(vinyl) → Sn(vinyl)⁺ + H + 2 e⁻", "ωB97M-V": 9.31, "PBE0-D3(BJ)": 9.26, "r²SCAN-D4": 9.36, "B2GP-PLYP-D3(BJ)": 9.2, "CCSD(T)": 9.36}, {"member": "e⁻ + SnH2(vinyl) → SnH(vinyl)⁺ (rearranged) + H + 2 e⁻", "note": "SnH(vinyl)⁺ has 1 stretched or broken Sn–H bond (2.91 Å), 1 new Sn–C contact at a bonding distance (2.46 Å) and 1 new C–H contact at a bonding distance (1.09 Å). So this value isn't comparable with an intact ion's.", "ωB97M-V": 8.52, "PBE0-D3(BJ)": 8.39, "r²SCAN-D4": 8.53, "B2GP-PLYP-D3(BJ)": 8.33, "CCSD(T)": 8.59}, {"member": "e⁻ + SnH3(vinyl) → SnH2(vinyl)⁺ + H + 2 e⁻", "ωB97M-V": 10.16, "PBE0-D3(BJ)": 10.06, "r²SCAN-D4": 10.15, "B2GP-PLYP-D3(BJ)": 10.05, "CCSD(T)": 10.23}], "agreement": {"margin": 0.05, "all methods": {"on_each_member's_sign": {"agree": 3, "disagree": 0}, "on_each_pair's_order": {"agree": 3, "disagree": 0}}, "PBE0-D3(BJ) against ωB97M-V": {"on_each_member's_sign": {"agree": 3, "disagree": 0}, "on_each_pair's_order": {"agree": 3, "disagree": 0}, "mean_difference": -0.0933, "mean_absolute_difference_as_percent_of_the_mean_size": 1.0, "mean_absolute_difference_in_changes_between_members_as_percent_of_their_mean_size": 4.9}, "r²SCAN-D4 against ωB97M-V": {"on_each_member's_sign": {"agree": 3, "disagree": 0}, "on_each_pair's_order": {"agree": 3, "disagree": 0}, "mean_difference": 0.0167, "mean_absolute_difference_as_percent_of_the_mean_size": 0.3, "mean_absolute_difference_in_changes_between_members_as_percent_of_their_mean_size": 3.7}, "B2GP-PLYP-D3(BJ) against ωB97M-V": {"on_each_member's_sign": {"agree": 3, "disagree": 0}, "on_each_pair's_order": {"agree": 3, "disagree": 0}, "mean_difference": -0.137, "mean_absolute_difference_as_percent_of_the_mean_size": 1.5, "mean_absolute_difference_in_changes_between_members_as_percent_of_their_mean_size": 4.9}, "CCSD(T) against ωB97M-V": {"on_each_member's_sign": {"agree": 3, "disagree": 0}, "on_each_pair's_order": {"agree": 3, "disagree": 0}, "mean_difference": 0.0633, "mean_absolute_difference_as_percent_of_the_mean_size": 0.7, "mean_absolute_difference_in_changes_between_members_as_percent_of_their_mean_size": 1.2}}}, {"quantity": "the threshold at 0 K of dissociative attachment, with the electron on what remains, in eV", "methods_and_checks": ["A threshold is the least energy that an electron has to bring for the parts at rest, with no barrier or resonance calculated, and a negative one means that the step gives out energy. Single points in PySCF, in a triple-zeta basis with diffuse functions (quadruple zeta for CCSD(T)), on ωB97X-D3(BJ) structures, with a shared spin–orbit shift and, unless the value is vertical, zero-point energy. A member may never have been made. Each ion has the lowest form that any start reached. Other isomers weren't searched for, and may lie lower. Thresholds of attachment aren't checked against measurements."], "members": [{"member": "e⁻ + SnH(vinyl) → Sn(vinyl)⁻ + H", "ωB97M-V": 1.63, "PBE0-D3(BJ)": 1.41, "r²SCAN-D4": 1.33, "B2GP-PLYP-D3(BJ)": 1.54, "CCSD(T)": 1.53}, {"member": "e⁻ + SnH2(vinyl) → SnH(vinyl)⁻ + H", "ωB97M-V": 0.87, "PBE0-D3(BJ)": 0.78, "r²SCAN-D4": 0.77, "B2GP-PLYP-D3(BJ)": 0.78, "CCSD(T)": 0.81}, {"member": "e⁻ + SnH3(vinyl) → SnH2(vinyl)⁻ + H", "ωB97M-V": 1.32, "PBE0-D3(BJ)": 1.26, "r²SCAN-D4": 1.24, "B2GP-PLYP-D3(BJ)": 1.27, "CCSD(T)": 1.29}], "agreement": {"margin": 0.05, "all methods": {"on_each_member's_sign": {"agree": 3, "disagree": 0}, "on_each_pair's_order": {"agree": 3, "disagree": 0}}, "PBE0-D3(BJ) against ωB97M-V": {"on_each_member's_sign": {"agree": 3, "disagree": 0}, "on_each_pair's_order": {"agree": 3, "disagree": 0}, "mean_difference": -0.123, "mean_absolute_difference_as_percent_of_the_mean_size": 9.7, "mean_absolute_difference_in_changes_between_members_as_percent_of_their_mean_size": 21.1}, "r²SCAN-D4 against ωB97M-V": {"on_each_member's_sign": {"agree": 3, "disagree": 0}, "on_each_pair's_order": {"agree": 3, "disagree": 0}, "mean_difference": -0.16, "mean_absolute_difference_as_percent_of_the_mean_size": 12.6, "mean_absolute_difference_in_changes_between_members_as_percent_of_their_mean_size": 28.9}, "B2GP-PLYP-D3(BJ) against ωB97M-V": {"on_each_member's_sign": {"agree": 3, "disagree": 0}, "on_each_pair's_order": {"agree": 3, "disagree": 0}, "mean_difference": -0.0767, "mean_absolute_difference_as_percent_of_the_mean_size": 6.0, "mean_absolute_difference_in_changes_between_members_as_percent_of_their_mean_size": 5.3}, "CCSD(T) against ωB97M-V": {"on_each_member's_sign": {"agree": 3, "disagree": 0}, "on_each_pair's_order": {"agree": 3, "disagree": 0}, "mean_difference": -0.0633, "mean_absolute_difference_as_percent_of_the_mean_size": 5.0, "mean_absolute_difference_in_changes_between_members_as_percent_of_their_mean_size": 9.2}}}]}